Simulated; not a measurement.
{"formula": "Fr2PuF6", "space_group": "P-3m1", "property": "effective masses", "method": {"name": "r²SCAN without spin–orbit coupling or phonons, as the bare bands' conductivity masses, averaged over each edge's carriers at 300 K", "program": "The DFT code and BoltzTraP2 26.3.1"}, "notes": ["A carrier's mass is the harmonic mean over directions.", "The distance to the next band is the least at one k-point, among the states within 0.1 eV of the edge.", "The masses are averaged over magnetic domains.", "A density-of-states mass is that of one band with both spins which would hold as many carriers.", "The moments are held in their order, which a real crystal may have lost at 300 K. Another order, even of nearly the same energy, can halve or double a heavy mass.", "Values are capped at 50 mₑ. A heavier mass is only rough, and the interpolation's noise can make it far too light.", "In reality an actinide's 5f bands are much changed by spin–orbit coupling and by correlation, which are left out, so the figures for any edge that is made of them are only a rough guide.", "The remaining notes are on the crystal's structure and ground state.", "Nearly all the compounds of Fr from which the hull is built are copies of like elements' compounds, so a missing competing phase is likelier than usual.", "A partly filled 5f shell has several states in r²SCAN, and a calculation can end in one that is up to 0.1 eV per atom above the lowest, with another gap and another ranking of the magnetic orders.", "r²SCAN puts the filled 5f levels of plutonium too high and the empty ones too low, so the real gap may be much wider than r²SCAN's, as it was by 1.5 to 2 eV in our tests of three dioxides.", "r²SCAN can choose the wrong magnetic order, or give one to a crystal that really has none."], "caution": "Some of these results are doubtful; see the notes after them.", "values": {"electron_mass_mₑ": "over 50", "electron_masses_by_direction_mₑ": {"in the ab plane": "over 50", "along c": "over 50"}, "electron_density_of_states_mass_mₑ": 25, "effective_density_of_conduction_states_at_300_K_per_cm3": 3.2e+21, "conduction_bottom_at": "M", "distance_to_the_next_conduction_band_of_its_spin_eV": 0.2, "distance_to_the_conduction_bottom_of_the_other_spin_eV": 0.95, "hole_mass_mₑ": "over 50", "hole_masses_by_direction_mₑ": {"in the ab plane": "over 50", "along c": "over 50"}, "hole_density_of_states_mass_mₑ": 28, "effective_density_of_valence_states_at_300_K_per_cm3": 3.8e+21, "valence_top_at": "Γ", "distance_to_the_next_valence_band_of_its_spin_eV": 0.01, "distance_to_the_valence_top_of_the_other_spin_eV": 2.64}, "structure": {"cell": {"a": 6.728, "c": 5.009}, "sites": [["Fr", "2d", "1/3", "2/3", 0.2969], ["Pu", "1a", 0, 0, 0], ["F", "6i", 0.1574, 0.8426, 0.7722]], "relaxed_in": "r²SCAN", "starting_structure": "a guess, made by putting other elements into another crystal's structure, with its cell estimated from like compounds, by learned potentials and a fit to DFT's volumes"}, "ground_state": {"method": "r²SCAN", "program": "dft", "energy_above_hull_meV_per_atom": 0, "magnetic_order": "ferromagnetic", "kind_of_order_is_decided_in_this_method": false}, "notes_on_the_results": {"notes": ["Electrons, whose edge lies at M: 280 mₑ in the ab plane and 240 along c, with a harmonic mean of 260. Their density-of-states mass, that of one band with both spins which would hold as many carriers as all their valleys do, is 25.2 mₑ. At the edge's own wavevector, the next band of its spin lies 0.24 eV higher. Among the states within 0.1 eV of the edge, that vertical distance falls to about 0.20 eV. The other spin's edge lies about 0.95 eV higher.", "The valence band comes within 0.02 eV of its top at M too.", "Holes, whose edge lies at Γ: 250 mₑ in the ab plane and 230 along c, with a harmonic mean of 240. Their band comes within 0.02 eV of that edge at M, where the gap counts as direct. Their density-of-states mass, that of one band with both spins which would hold as many carriers as all their valleys do, is 28.3 mₑ. At the edge's own wavevector, the next band of its spin lies 0.05 eV lower. Among the states within 0.1 eV of the edge, that vertical distance falls to about 0.01 eV. The other spin's edge lies about 2.64 eV lower.", "The gap of these bands, 1.59 eV, is well under HSE06's, 3.98, so their edges may be other states than the real ones, or have other shapes.", "The remaining notes are on the crystal's structure and ground state.", "The ground state's moments on plutonium are the spins alone, without the orbital moments that spin–orbit coupling brings. The real moments on plutonium, and their order, may be quite different, or they may vanish.", "The magnetic order is undecided, since the lowest states are too close to rank with confidence.", "A distortion to a lower symmetry strains the crystal by up to 0.4% and shifts atoms by up to 0.04 Å, which is averaged out in the structure that is given."], "on_the_method": {"known_error": "We have no test on magnets or on bands as narrow as its electrons' and holes', whose masses depend strongly on the functional, and whose real carriers often hop as small polarons."}}, "run_times": {"this_property": ["r²SCAN single point with band energies, 5 runs (9 atoms, 192 k-points, spin-polarised): from 18 s (bands at 40 k-points) to 70 s (bands at 320 k-points) on 16 vCPUs, summing to 3.0 min.", "BoltzTraP2, band interpolation and Boltzmann transport (9 atoms, 5 bands, 76 irreducible k-points): 4 s on 4 vCPUs (AMD EPYC).", "Together these used 49 vCPU-minutes."]}}